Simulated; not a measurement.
{"formula": "HfO2", "space_group": "Pca2_1", "property": "point defect", "of": {"defect": "Ti on Hf's site"}, "method": {"name": "r²SCAN supercell at one k-point, searched from several starting structures in PBEsol, relaxed in VASP, given its energies by single points in our DFT code, corrected for its size, and set against HSE06's band edges, with VASP's changes of energy in a larger supercell of 192 atoms", "program": "VASP 6.6.1 for the supercells' structures, with our DFT code for their energies, our DFT code for the band edges and the permittivity, and pydefect 0.10.1 for the correction", "known_error": "This sort of defect wasn't checked systematically, but donors' levels deeper than 0.1 eV were 0.4 eV from measured ones on average, and anion vacancies' 0.6 eV; formation energies were 0.5 eV off for Schottky and Frenkel pairs, nearly all in halides, and a like calculation of neutral oxygen vacancies was 0.8 eV off; those tests had no larger supercell. This method failed a later check on 3d metals on a host atom's site, though it would have passed without the cases in Ge. It missed 8 of 35 measured levels, and we allowed at most a fifth. With each missed one put at a band edge, it was off by 19% of the gap on average, and a guess of mid-gap by 23%. That leaves out 10 more, which it hadn't been run for. Of the 19 in hosts other than Ge it missed 1, and was off by 10%, against that guess's 24%. All those tests but the oxygen vacancies' had VASP's energies for the supercells, and not our DFT code's. The cells weren't relaxed again in our DFT code, which would usually change the energies only slightly. A capture's relaxation and emission peak are more sensitive to that."}, "notes": ["Charges from +2 to −2 were calculated, in a supercell of 96 atoms whose images lie 10.5 Å apart. There, at one mean-value k-point, away from Γ, VASP relaxed 44 defect structures with PBEsol, and then, with r²SCAN, the best at each charge that the defect held. A relaxation stops, often at its first step in the second functional, once it is predicted to gain under 4 meV more in the first or 8 meV in the second, and that gain is counted. One that runs out of steps may have up to 50 meV left. The size correction (after Kumagai and Oba) uses a static permittivity of 19 to 24 by axis.", "Where Ti has a partly filled d or f shell, its levels are less sure, since r²SCAN misplaces such a shell.", "The remaining notes are on the crystal's structure and ground state.", "The gap in r²SCAN is typically 20 to 30% too narrow, by our tests."], "structure": {"cell": {"a": 5.247, "b": 5.031, "c": 5.06}, "sites": [["Hf", "4a", 0.0325, 0.233, 0], ["O", "4a", 0.133, 0.43, 0.3602], ["O", "4a", 0.2321, 0.9611, 0.7499]], "relaxed_in": "r²SCAN", "starting_structure": "a calculated one from the Materials Project"}, "values": {"host_band_gap_eV": 6.08, "stable_charges": [2, 0, -1, -2], "transition_levels": [{"charges": "+2/0", "above_valence_band_eV": 0.78, "below_conduction_band_eV": 5.3}, {"charges": "0/-1", "above_valence_band_eV": 4.02, "below_conduction_band_eV": 2.06}, {"charges": "-1/-2", "above_valence_band_eV": 5.07, "below_conduction_band_eV": 1.01}], "formation_energy_with_fermi_level_at_valence_band_top_eV": {"+2": -1.01, "0": 0.56, "-1": 4.58, "-2": 9.65}, "formation_energy_with_fermi_level_in_mid_gap_eV": 0.56, "growth_for_these_energies": {"favours_the_defect": "most", "chemical_potentials_from_elements_at_0_K_eV": {"Ti": -1.98, "Hf": -3.34}, "in_equilibrium_with": ["solid TiO₂ from the Materials Project"]}, "unpaired_electrons": {"+2": 0, "0": 0, "-1": 1, "-2": 2}, "capture_of_a_carrier": {"charge_before": -1, "captures": "hole", "zero_phonon_line_eV": 4.02, "relaxation_energy_eV": 0.93, "mean_phonon_energy_meV": 69, "huang_rhys_factor": 13.4, "classical_barrier_to_nonradiative_capture_eV": 2.57, "emission_peak_if_radiative_eV": 3.09, "emission_width_at_300_K_eV": 0.64}}, "ground_state": {"method": "r²SCAN", "program": "our DFT code", "energy_above_hull_meV_per_atom": 20, "magnetic_order": "none"}, "notes_on_the_results": {"notes": ["Aligned by the mean electrostatic potential, HSE06's valence-band top lies 0.71 eV below r²SCAN's, and its conduction-band bottom 0.47 eV above r²SCAN's, whose gap is 4.90 eV with the supercell's settings. These values leave out spin–orbit coupling, which narrows the ground state's gap by 0.05 eV. Unless it is said below, a deep level stays put while those edges move, so its depth changes by that edge's shift.", "The formation energies and levels are from single points in our DFT code with r²SCAN, at the same k-point, on the structures that VASP relaxed: the perfect cell's and the defect's at charges of +2, 0, −1 and −2, and also as the trapped hole distorts it. The elements' energies are our DFT code's too, as the chemical potentials are. The structures, the spins, the orbitals that decide which states count, the changes in the larger supercell and the relaxation that follows a capture are VASP's. So are r²SCAN's own gap and band edges above, and the energy by which the perfect crystal traps a carrier, which therefore compares only roughly with the energies here.", "With r²SCAN, VASP also relaxed the states that are stable or nearly so in a larger supercell, of 192 atoms whose images lie 14.3 Å apart, and corrected them likewise. That changed their energies by +0.03 eV at +2, +0.02 eV at +1 with the hole trapped, 0.00 eV at 0, +0.02 eV at −1 and +0.06 eV at −2. The results include those changes, while the structures, the relaxation that follows a capture and any other state's energy are the first cell's. Counting from the valence-band top, the first cell alone gave (+2/0) at 0.80 eV; (0/−1) at 4.00 eV; (−1/−2) at 5.03 eV.", "The level (+2/0) takes more than one electron at once (negative U), and there the charge +1 lies 0.13 eV higher with its hole self-trapped (and its self-interaction taken out).", "At a charge of 0, it has 7 O at 1.87 to 2.38 Å, where Hf had 7 O at 2.03 to 2.24 Å. At a charge of −1, with one unpaired electron and 94% of the atoms' spin on one Ti, it has 7 O at 2.02 to 2.41 Å, where Hf had 7 O at 2.03 to 2.24 Å. At a charge of +2, it has 7 O at 1.88 to 2.29 Å, where Hf had 7 O at 2.03 to 2.24 Å, and lies 0.4 Å off the site, and one O atom has moved 1.0 Å off its site. At a charge of −2, with two unpaired electrons and 87% of the atoms' spin on one Ti, it has 7 O at 2.14 to 2.42 Å, where Hf had 7 O at 2.03 to 2.24 Å.", "At a charge of −1 the defect can capture a hole from the valence-band top, which frees 4.02 eV. The atoms then move, by 1.6 amu^½ Å in mass-weighted distance, and give 0.93 eV to phonons, so the emission peaks at 3.09 eV. Of that relaxation, 0.32 eV is the correction for the cell's size, mostly for the ions' polarisation beyond it. The motion and its forces are only those within the cell. By the forces that set off that motion, the phonons' mean energy is 69 meV, and so the Huang–Rhys factor is 13. That makes the band 0.60 eV wide at half its height in the cold, and 0.64 eV at 300 K. The two states' parabolas cross 2.6 eV up, which is the classical barrier to capture without light. Any error in HSE06's gap passes into these energies. Stiff modes rule the phonons' mean energy, so the Huang–Rhys factor is a lower bound. The hole is taken from its band's edge, though by this method it first traps itself in this crystal, by 0.56 eV, which would lower the zero-phonon line by as much. In our tests in GaN, this method's emission peaks were 0.15 to 0.9 eV too low.", "With the Fermi level at the valence-band top, the formation energy is −0.10 eV at a charge of +1. By these runs that charge is never stable.", "O₂ is taken as no richer than at 1000 K and 1 bar, and all else is at 0 K. With the Fermi level less than 0.51 eV above the valence-band top, or less than 1.51 eV below the conduction-band bottom, its energy is below zero, so it would form until it had pushed the Fermi level back.", "By this method, but for the move of the valence-band top to HSE06's, the last hole at a charge of +2 is bound hardly more deeply, if at all, than one that traps itself in the perfect crystal, which gains 0.56 eV with its self-interaction avoided. So it may belong or pass to the host, and that charge may not be stable. Each charge's spin was chosen in PBEsol, at a k-point that splits degenerate levels, so a higher one may be the true one. An electron that might trap itself beside it wasn't sought. This Ti has no valence electron left to give once the defect's charge is 0, so at +2 the further holes are on the host's atoms, some of which may have formed a new bond. Only the nearest neighbours are listed, so longer bonds may be left out. HSE06 often makes so wide a gap too narrow, by a few tenths of an eV or, in the widest, by over 2 eV, so levels may lie further from one edge or both than is given, and one just inside the true gap may be missed. The edges' error also passes into the formation energies of charged states, and of those with a shallow or localised carrier.", "The remaining notes are on the crystal's structure and ground state.", "The crystal lies 20 meV per atom above another structure of this formula, a measured one (COD 1528988) in space group P2_1/c."]}, "run_times": {"this_property": ["Our DFT code, r²SCAN single point, 7 runs: from 13 s (12 atoms, 96 k-points) to 4.7 min (96 atoms, 1 k-point, spin-polarised, charged cell) on 4 vCPUs, summing to 17 min.", "Our DFT code, HSE06 single point with band energies (12 atoms, 36 k-points, bands at 10 k-points): 60 s on 16 vCPUs (AMD EPYC).", "Our DFT code, r²SCAN single point with band energies, 2 runs (12 atoms, 128 k-points): 17 s (bands at 4 k-points) and 42 s (bands at 18 k-points) on 4 vCPUs.", "Our DFT code, r²SCAN DFPT Γ-point phonons, permittivity and Born charges with their ground state (12 atoms, 96 k-points, further k-points of its own for the field's response): 32 s on 16 vCPUs (AMD EPYC).", "pydefect, finite-size charge corrections, 58 runs: 2 to 5 s each on 4 vCPUs, summing to 2.9 min.", "Its runs, timed or not, include those on the perfect crystal, and any on an element, but not those behind its hull of competing phases."]}}